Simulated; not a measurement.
{"material": "amorphous SiO₂/largely crystalline HfO₂ with an oxide layer of Th, at 3.6×10¹⁴ cations/cm²", "family": "thinner and thicker dipole layers between amorphous silica and largely crystalline hafnia", "design": {"dopant": "Th", "codopant": null, "share": 50, "cations": 4}, "added_cations_1e14_per_cm2": {"Th": 3.63}, "method": "Learned potentials made this structure. NEP89 quenched the two films, and PET-MAD relaxed them, and then, with every mass set to 25 u, melted the middle of the stack at 5000 K, held it at 3200 K for 4.5 ps, cooled it to 1400 K in 9 ps and then to 100 K, and relaxed it. r²SCAN at 500 eV (PAW, Γ point, dipole correction) then relaxed it for up to 12 steps, towards 0.12 eV/Å. Atoms tagged 0 stayed where the potentials put them, and those tagged 2 moved as one body. The undoped stacks' and crystalline oxides' values were calculated beforehand in the DFT code, with the same PAW files. A threshold shift is the vacuum step of a blank, which is the same stack with a layer of HfO₂, less this stack's. The blank's layer has as many cations as this one. What HSE06 adds to the blank is taken from a blank with eight. No cell was tested for whether bonds still join the silica to the hafnia.", "check_against_measurements": "At this dose the method failed its check. With La, Al and Y, mean shifts from the blank were 0.165 V off, where predicting no shift gives 0.166, though the three came out in the measured order. From the stack with no layer, which wasn't the check's zero, they were 0.05 V off. The measured values were interpolated or scaled from other doses, and the other elements and quantities are unchecked at this one. No measured shift was compared for Th.", "limits": "There is no silicon channel, gate metal or fixed charge, and the layer was put at the interface by hand. The potentials have no explicit long-range electrostatics. PET-MAD's energies favour large dipoles more than r²SCAN's do, so it probably exaggerates differences between layers. The slab's free faces can set its gap. The melt's height is fixed by an assumed volume for each oxide, which the added thickness mostly repeats.", "note": "This is one small glass. Its step scatters from glass to glass by 0.6 to 1.2 V, depending on the layer, so only the mean of many is a prediction. A state's shares are as the DFT code divides it among the atoms, and another division would give other shares.", "zero_of_the_shifts": "The blank only adds HfO₂ to HfO₂, which should shift nothing, yet its vacuum step lies 0.21 ± 0.05 V from that of the stack with no layer, for an unknown cause. So the zero of these shifts is unsure by about that much, and those from the blank were mostly more negative than the measured ones.", "threshold_shift_of_all_cells_V": {"mean": -0.391, "standard_error": 0.071, "cells": 128, "mean_from_the_stack_with_no_layer": -0.178}, "r2SCAN": {"vacuum_step_hafnia_less_silica_eV": -1.201, "slab_gap_eV": 4.401, "highest_filled_state_shares": {"Si": 0.01, "O": 0.92, "Hf": 0.02, "Th": 0.05}, "lowest_empty_state_shares": {"Si": 0.0, "O": 0.39, "Hf": 0.6, "Th": 0.01}, "threshold_shift_V": -0.12, "largest_force_left_eV_per_angstrom": 0.068, "dopants": {"Th": {"effective_coordination_number": 5.43, "oxygen_bond_angstrom": 2.343, "share_of_its_oxygens_on_Si": 0.41, "share_of_its_oxygens_on_Hf": 0.64}}, "Si_O_Si_bridges": 43, "oxygens_on_one_Si": 10, "O_O_bonds": 0}, "structure_from_the_learned_potentials": {"cell_angstrom": [10.5, 10.5, 28.0], "elements": "Si Si O O O O Si Si O Si Si Si O O Si O O O O O Si Si Si O Si Si O O Si Si O Si O O O O O Si Si O O O O O O O O O O O Si O Si O O O Si O O O Si O O O O O O O O Si Si O O O O O Hf Hf Hf O O O Hf O O O O O Hf O Hf O Hf O O O O Hf O O Hf O Hf Hf Hf O O Hf Hf O Hf O O O O O Hf O O O O O Hf Hf Hf O Hf O Hf O O O O O O Hf O O O O O Hf O Hf Th O O O O O Th O O Th Th O", "tags": "111011101000100000101010100111110001000011100110010010100101111001100101112111111212122221212121122212221112112222121112212121122211112222221121111111111111", "positions_angstrom": [[4.342, 9.35, 12.396], [8.127, 1.005, 9.112], [2.2, 5.844, 9.507], [2.651, 1.291, 7.109], [7.453, 7.423, 14.351], [9.728, 8.435, 11.299], [7.074, 8.883, 13.819], [8.625, 1.405, 5.999], [8.009, 6.382, 11.965], [2.862, 2.906, 7.039], [1.826, 6.92, 8.392], [10.411, 3.842, 5.95], [9.978, 6.044, 10.333], [6.499, 3.457, 7.273], [7.624, 4.631, 7.317], [4.256, 3.054, 6.118], [7.015, 5.874, 6.493], [8.949, 10.359, 5.577], [7.715, 9.571, 12.467], [7.37, 8.236, 5.451], [9.1, 9.906, 11.68], [3.783, 0.12, 7.146], [2.532, 4.305, 9.796], [3.461, 9.398, 6.115], [8.872, 7.144, 10.816], [7.291, 8.768, 8.657], [8.755, 1.414, 7.642], [7.124, 4.568, 13.759], [5.754, 4.068, 14.556], [7.725, 3.796, 10.063], [0.364, 4.675, 12.49], [4.034, 4.851, 12.468], [2.096, 7.242, 5.246], [6.136, 8.044, 7.767], [7.091, 1.838, 5.513], [4.618, 3.605, 13.416], [9.135, 4.276, 6.862], [0.604, 6.722, 5.733], [6.324, 7.329, 6.304], [3.176, 3.6, 8.498], [0.942, 0.8, 17.196], [4.162, 8.874, 10.85], [7.326, 2.312, 9.599], [7.843, 4.937, 8.88], [9.776, 2.42, 5.368], [7.694, 7.813, 9.896], [1.794, 8.317, 9.275], [1.421, 3.504, 6.532], [3.222, 7.095, 7.569], [9.129, 3.623, 10.816], [3.409, 7.758, 6.091], [8.639, 8.682, 7.698], [6.842, 5.358, 12.341], [4.869, 7.239, 5.582], [5.48, 8.556, 13.282], [10.0, 7.893, 5.468], [8.78, 8.806, 6.05], [2.118, 10.456, 10.741], [7.026, 10.352, 8.905], [6.651, 4.275, 11.152], [10.419, 4.569, 10.969], [2.92, 8.831, 13.124], [1.067, 3.731, 10.155], [5.224, 0.85, 6.922], [3.758, 9.966, 8.607], [2.952, 5.682, 13.32], [3.544, 4.245, 11.061], [0.204, 5.249, 5.113], [0.657, 6.54, 7.351], [2.926, 9.372, 9.842], [5.748, 2.313, 6.401], [9.012, 0.38, 10.352], [8.867, 3.858, 16.821], [5.895, 2.572, 19.1], [7.852, 2.59, 22.882], [2.176, 1.264, 13.753], [1.606, 10.358, 12.626], [5.127, 4.554, 18.722], [5.248, 7.873, 18.714], [6.471, 4.412, 17.341], [4.539, 0.385, 12.801], [2.602, 6.094, 22.876], [10.046, 7.88, 18.625], [10.294, 2.593, 22.825], [2.642, 2.975, 15.576], [7.854, 6.088, 22.877], [2.595, 9.594, 22.879], [10.248, 7.845, 20.868], [8.998, 7.842, 22.454], [3.238, 4.039, 18.259], [6.412, 9.59, 21.354], [0.827, 2.588, 19.159], [8.999, 0.839, 22.457], [2.333, 6.222, 15.723], [7.525, 4.336, 21.065], [6.204, 6.172, 19.319], [8.691, 0.914, 17.058], [3.746, 0.841, 22.455], [4.998, 0.84, 20.87], [7.527, 0.837, 21.069], [2.036, 2.598, 17.441], [4.998, 7.839, 20.868], [3.746, 7.842, 22.452], [3.748, 4.342, 22.456], [9.964, 0.816, 18.71], [4.029, 6.442, 17.976], [9.012, 6.085, 18.411], [1.162, 6.094, 21.349], [7.592, 9.652, 17.046], [0.896, 6.015, 19.262], [6.412, 6.088, 21.354], [7.526, 7.841, 21.067], [4.998, 4.34, 20.872], [10.249, 0.841, 20.869], [0.925, 9.69, 19.22], [10.295, 6.094, 22.822], [2.137, 5.903, 17.706], [6.146, 0.761, 17.177], [1.3, 7.862, 17.483], [2.276, 7.845, 21.06], [2.277, 0.844, 21.063], [5.255, 5.436, 15.271], [6.411, 2.587, 21.355], [7.402, 2.548, 17.364], [1.159, 9.594, 21.349], [8.702, 2.573, 19.012], [4.989, 0.658, 18.762], [10.29, 9.594, 22.824], [1.163, 2.593, 21.351], [2.601, 2.594, 22.88], [8.978, 8.132, 16.822], [9.933, 5.805, 15.089], [3.355, 9.413, 15.809], [5.973, 2.712, 15.39], [5.037, 9.59, 22.822], [8.999, 4.338, 22.452], [5.043, 2.59, 22.828], [5.044, 6.094, 22.828], [7.847, 9.59, 22.887], [2.277, 4.343, 21.065], [3.786, 9.384, 18.718], [9.867, 4.258, 18.63], [10.249, 4.339, 20.866], [2.215, 9.698, 17.504], [8.032, 6.11, 16.135], [5.299, 5.919, 12.42], [6.174, 8.02, 16.96], [10.17, 0.031, 12.697], [7.108, 9.909, 15.048], [6.308, 9.616, 19.189], [4.059, 7.288, 14.896], [3.487, 1.162, 17.496], [8.904, 9.574, 18.84], [4.084, 1.254, 14.873], [1.083, 4.645, 14.546], [0.88, 4.342, 17.136]]}, "structure_after_r2SCAN": {"cell_angstrom": [10.5, 10.5, 28.0], "elements": "Si Si O O O O Si Si O Si Si Si O O Si O O O O O Si Si Si O Si Si O O Si Si O Si O O O O O Si Si O O O O O O O O O O O Si O Si O O O Si O O O Si O O O O O O O O Si Si O O O O O Hf Hf Hf O O O Hf O O O O O Hf O Hf O Hf O O O O Hf O O Hf O Hf Hf Hf O O Hf Hf O Hf O O O O O Hf O O O O O Hf Hf Hf O Hf O Hf O O O O O O Hf O O O O O Hf O Hf Th O O O O O Th O O Th Th O", "tags": "111011101000100000101010100111110001000011100110010010100101111001100101112111111212122221212121122212221112112222121112212121122211112222221121111111111111", "positions_angstrom": [[4.098, 9.605, 12.394], [8.111, 1.023, 9.103], [2.194, 5.868, 9.513], [2.651, 1.291, 7.109], [7.34, 7.928, 14.28], [9.593, 8.503, 11.383], [6.906, 9.355, 13.744], [8.625, 1.405, 5.999], [7.918, 6.431, 11.958], [2.862, 2.906, 7.039], [1.826, 6.92, 8.392], [10.411, 3.842, 5.95], [9.912, 6.117, 10.322], [6.499, 3.457, 7.273], [7.624, 4.631, 7.317], [4.256, 3.054, 6.118], [7.015, 5.874, 6.493], [8.949, 10.359, 5.577], [7.616, 9.928, 12.388], [7.37, 8.236, 5.451], [9.077, 10.031, 11.669], [3.783, 0.12, 7.146], [2.465, 4.314, 9.771], [3.461, 9.398, 6.115], [8.808, 7.2, 10.845], [7.291, 8.768, 8.657], [8.755, 1.414, 7.642], [6.855, 4.896, 13.75], [5.468, 4.588, 14.577], [7.667, 3.804, 10.065], [0.327, 4.72, 12.4], [3.809, 5.184, 12.396], [2.096, 7.242, 5.246], [6.136, 8.044, 7.767], [7.091, 1.838, 5.513], [4.342, 4.021, 13.495], [9.135, 4.276, 6.862], [0.604, 6.722, 5.733], [6.324, 7.329, 6.304], [3.176, 3.6, 8.498], [0.522, 1.482, 17.178], [3.986, 8.988, 10.902], [7.284, 2.318, 9.59], [7.843, 4.937, 8.88], [9.776, 2.42, 5.368], [7.643, 7.825, 9.897], [1.747, 8.344, 9.228], [1.421, 3.504, 6.532], [3.222, 7.095, 7.569], [9.067, 3.654, 10.822], [3.409, 7.758, 6.091], [8.639, 8.682, 7.698], [6.663, 5.483, 12.224], [4.869, 7.239, 5.582], [5.303, 8.987, 13.3], [10.0, 7.893, 5.468], [8.78, 8.806, 6.05], [1.968, 10.577, 10.62], [7.026, 10.352, 8.905], [6.578, 4.287, 11.14], [10.348, 4.617, 10.894], [2.704, 9.108, 13.182], [0.96, 3.78, 10.021], [5.224, 0.85, 6.922], [3.758, 9.966, 8.607], [2.752, 6.081, 13.182], [3.373, 4.293, 11.112], [0.204, 5.249, 5.113], [0.657, 6.54, 7.351], [2.814, 9.451, 9.812], [5.748, 2.313, 6.401], [9.06, 0.436, 10.297], [8.499, 4.434, 16.814], [5.467, 3.215, 19.056], [7.396, 3.26, 22.854], [1.881, 1.76, 13.74], [1.606, 10.764, 12.562], [4.742, 5.198, 18.684], [4.817, 8.55, 18.687], [6.116, 5.065, 17.349], [4.022, 0.686, 12.697], [2.146, 6.764, 22.848], [9.646, 8.522, 18.582], [9.838, 3.262, 22.797], [2.302, 3.544, 15.565], [7.398, 6.758, 22.849], [2.139, 10.263, 22.852], [9.791, 8.515, 20.84], [8.542, 8.512, 22.427], [2.85, 4.754, 18.2], [5.956, 10.259, 21.327], [0.422, 3.258, 19.142], [8.543, 1.509, 22.429], [2.039, 6.843, 15.647], [7.069, 5.006, 21.038], [5.739, 6.847, 19.285], [8.269, 1.55, 17.005], [3.29, 1.511, 22.427], [4.542, 1.51, 20.842], [7.071, 1.507, 21.041], [1.643, 3.266, 17.433], [4.542, 8.509, 20.84], [3.29, 8.512, 22.424], [3.292, 5.012, 22.429], [9.531, 1.464, 18.673], [3.63, 7.177, 17.783], [8.652, 6.697, 18.372], [0.706, 6.764, 21.321], [7.22, 10.278, 16.942], [0.528, 6.72, 19.228], [5.956, 6.758, 21.326], [7.07, 8.511, 21.039], [4.542, 5.01, 20.844], [9.793, 1.511, 20.841], [0.498, 10.344, 19.187], [9.839, 6.764, 22.794], [1.722, 6.571, 17.629], [5.721, 1.329, 17.131], [0.881, 8.535, 17.4], [1.82, 8.515, 21.033], [1.821, 1.514, 21.036], [5.048, 6.027, 15.178], [5.955, 3.257, 21.327], [6.976, 3.172, 17.336], [0.703, 10.264, 21.322], [8.286, 3.196, 19.007], [4.582, 1.291, 18.733], [9.834, 10.264, 22.796], [0.706, 3.263, 21.324], [2.145, 3.263, 22.853], [8.557, 8.721, 16.796], [9.66, 6.283, 14.957], [2.986, 10.116, 15.814], [5.657, 3.288, 15.502], [4.581, 10.259, 22.795], [8.543, 5.008, 22.424], [4.587, 3.259, 22.801], [4.588, 6.763, 22.8], [7.391, 10.26, 22.86], [1.821, 5.013, 21.038], [3.353, 10.034, 18.695], [9.474, 4.867, 18.61], [9.792, 5.009, 20.839], [1.784, 10.377, 17.486], [7.823, 6.625, 16.032], [5.153, 6.1, 12.142], [5.648, 8.75, 16.854], [10.169, 0.139, 12.674], [6.871, 10.445, 14.928], [5.879, 10.248, 19.186], [3.864, 7.958, 15.158], [3.064, 1.821, 17.53], [8.487, 10.218, 18.773], [3.712, 1.818, 14.869], [0.916, 5.207, 14.428], [0.502, 4.994, 17.102]]}, "run_times": ["melt and quench of 2 cells with the learned potential PET-MAD, 64 runs (156 atoms): 2,173 to 4,870 s each on 4 vCPUs (AMD EPYC, Intel Xeon).", "r²SCAN relaxation, 128 runs (156 atoms): 116 to 802 s each on 16 vCPUs (AMD EPYC, Intel Xeon).", "HSE06 single point, 4 runs (156 atoms): 356 to 681 s each on 16 vCPUs (AMD EPYC, Intel Xeon)."]}